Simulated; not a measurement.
{"formula": "Ti5VRh6", "space_group": "Immm", "property": "relaxed structure and formation energy", "method": {"name": "r²SCAN", "program": "dft", "known_error": "On magnetic metals in our tests, it missed measured formation enthalpies by 0.08 eV per atom and volumes by 2% on average. Its competing phases and elements may have used any of our builds. Put on one zero, their energies agreed within 0.13 meV per atom in nine of ten, but about one magnetic run in fifty ended in another state."}, "notes": ["A learned potential took the relaxation's first steps, and DFT finished it. No distortion of lower symmetry was looked for, except any that an order of spins or orbitals brings, so the crystal may be unstable against one.", "The hull is built from a list of measured and predicted phases of these elements, in the same method. Most of those were relaxed by a learned potential and then loosely by DFT, which in a few left the potential's cell as it was.", "In our tests the cohesive energies of 22 transition metals missed by 0.4 eV per atom on average, and a compound carries its elements' errors in proportion.", "The states at the Fermi level are averaged over about 0.1 eV.", "A label such as Ti1 counts that element's sites, in the structure's order.", "The formation energy is relative to ω-Ti (lower in r²SCAN than its usual form), bcc V and fcc Rh.", "Our list of phases has no other structure of this formula, so none was compared.", "r²SCAN can give a metal moments that are too large, or that the real one lacks, and can choose the wrong order."], "structure": {"cell": {"a": 4.184, "b": 6.865, "c": 12.188}, "sites": [["Ti", "2a", 0, 0, 0], ["Ti", "4i", 0, 0, 0.3581], ["Ti", "4j", 0.5, 0, 0.1839], ["V", "2d", 0.5, 0, 0.5], ["Rh", "4h", 0, 0.2834, 0.5], ["Rh", "8l", 0, 0.2299, 0.1671]], "relaxed_in": "r²SCAN", "before_relaxation": {"source": "a calculated one from the Alexandria database", "space_group": "Immm", "cell": {"a": 4.176, "b": 6.939, "c": 12.22}, "sites": [["Ti", "2a", 0, 0, 0], ["Ti", "4i", 0, 0, 0.3605], ["Ti", "4j", 0.5, 0, 0.1852], ["V", "2d", 0.5, 0, 0.5], ["Rh", "4h", 0, 0.2831, 0.5], ["Rh", "8l", 0, 0.2308, 0.1667]]}}, "values": {"formation_energy_eV_per_atom": -0.782, "energy_above_hull_meV_per_atom": 0, "cohesive_energy_eV_per_atom": 5.84, "band_gap_eV": 0.0, "states_at_fermi_level_per_eV_per_atom": 0.59, "unenhanced_sommerfeld_coefficient_mJ_per_K2_per_mol_of_atoms": 1.38, "density_g_per_cm3": 8.61, "volume_Å3_per_atom": 14.59, "magnetic_order": "antiferromagnetic", "kind_of_order_is_decided_in_this_method": true, "net_moment_μB_per_formula_unit": 0.0, "dimensions_of_bonding": 3, "is_polar": false, "nearest_neighbours_Å": {"Ti–Rh": 2.57, "Ti–V": 2.71}, "neighbours": {"Ti1": "8 Rh (4 at 2.57 and 4 at 2.58 Å) and 4 Ti at 3.07 Å", "Ti2": "8 Rh (2 at 2.60 and 6 at 2.81 Å), 2 V at 2.71 Å and 2 Ti at 2.98 Å [cuboctahedron]", "Ti3": "8 Rh (2 at 2.60, 4 at 2.63 and 2 at 2.69 Å) and 4 Ti (2 at 2.98 and 2 at 3.07 Å)", "V": "4 Ti at 2.71 Å and 8 Rh (4 at 2.75 and 4 at 2.86 Å) [cuboctahedron]", "Rh1": "6 Ti (2 at 2.57, 2 at 2.60 and 2 at 2.69 Å), 2 V at 2.86 Å and 5 Rh (4 at 2.92 and 1 at 2.97 Å)", "Rh2": "7 Ti at 2.58 to 2.81 Å, 1 V at 2.75 Å and 4 Rh at 2.92 Å"}, "lowest_mixture_of_other_formulas": [{"formula": "Ti9Rh11", "space_group": "I4/m", "share_of_atoms": 0.556, "formation_energy_eV_per_atom": -0.842, "structure_is_from": "our own calculations"}, {"formula": "TiRh", "space_group": "Cmcm", "share_of_atoms": 0.333, "formation_energy_eV_per_atom": -0.814, "structure_is_by_analogy": true}, {"formula": "V3Rh", "space_group": "Pm-3n", "share_of_atoms": 0.111, "formation_energy_eV_per_atom": -0.365, "structure_is_from": "the Materials Project"}], "energy_above_that_mixture_meV_per_atom": -2}, "notes_on_the_results": {"notes": ["The relaxed crystal is itself among the listed phases, one from Alexandria."]}, "run_times": {"relaxation_and_ground_state": ["The learned potential PET-OMat, first guess at the structure, which DFT may not use (12 atoms): 8 s on 4 vCPUs (AMD EPYC).", "r²SCAN single point, 3 runs (12 atoms): from 14 s (240 k-points, light settings) to 22 s (240 k-points, spin-polarised, light settings) on 4 vCPUs (AMD EPYC), summing to 58 s.", "r²SCAN single point, 8 runs (spin-polarised): from 10 s (12 atoms, 288 k-points, light settings) to 52 s (24 atoms, 240 k-points) on 16 vCPUs (AMD EPYC), summing to 3.4 min.", "r²SCAN relaxation, 2 runs (12 atoms, spin-polarised): 26 s (480 k-points, 4 steps) and 28 s (243 k-points, 6 steps) on 16 vCPUs (AMD EPYC).", "r²SCAN single point with band energies (24 atoms, 240 k-points, bands at 196 k-points, spin-polarised): 1.9 min on 16 vCPUs (AMD EPYC).", "Together these used 1.7 vCPU-hours."]}}